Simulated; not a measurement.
{"material": "amorphous SiO₂/largely crystalline HfO₂ with an oxide layer of Sc, at 3.6×10¹⁴ cations/cm²", "family": "thinner and thicker dipole layers between amorphous silica and largely crystalline hafnia", "design": {"dopant": "Sc", "codopant": null, "share": 50, "cations": 4}, "added_cations_1e14_per_cm2": {"Sc": 3.63}, "method": "Learned potentials made this structure. NEP89 quenched the two films, and PET-MAD relaxed them, and then, with every mass set to 25 u, melted the middle of the stack at 5000 K, held it at 3200 K for 4.5 ps, cooled it to 1400 K in 9 ps and then to 100 K, and relaxed it. r²SCAN at 500 eV (PAW, Γ point, dipole correction) then relaxed it for up to 12 steps, towards 0.12 eV/Å. Atoms tagged 0 stayed where the potentials put them, and those tagged 2 moved as one body. The undoped stacks' and crystalline oxides' values were calculated beforehand in the DFT code, with the same PAW files. A threshold shift is the vacuum step of a blank, which is the same stack with a layer of HfO₂, less this stack's. The blank's layer has as many cations as this one. What HSE06 adds to the blank is taken from a blank with eight. No cell was tested for whether bonds still join the silica to the hafnia.", "check_against_measurements": "At this dose the method failed its check. With La, Al and Y, mean shifts from the blank were 0.165 V off, where predicting no shift gives 0.166, though the three came out in the measured order. From the stack with no layer, which wasn't the check's zero, they were 0.05 V off. The measured values were interpolated or scaled from other doses, and the other elements and quantities are unchecked at this one. Measured with Sc alone, in other stacks: −0.05 V for a whole film of its oxide, with fixed charge taken out (Adachi et al., ECS Transactions 11(4), 157, 2007).", "limits": "There is no silicon channel, gate metal or fixed charge, and the layer was put at the interface by hand. The potentials have no explicit long-range electrostatics. PET-MAD's energies favour large dipoles more than r²SCAN's do, so it probably exaggerates differences between layers. The slab's free faces can set its gap. The melt's height is fixed by an assumed volume for each oxide, which the added thickness mostly repeats.", "note": "This is one small glass. Its step scatters from glass to glass by 0.6 to 1.2 V, depending on the layer, so only the mean of many is a prediction. A state's shares are as the DFT code divides it among the atoms, and another division would give other shares.", "zero_of_the_shifts": "The blank only adds HfO₂ to HfO₂, which should shift nothing, yet its vacuum step lies 0.21 ± 0.05 V from that of the stack with no layer, for an unknown cause. So the zero of these shifts is unsure by about that much, and those from the blank were mostly more negative than the measured ones. This layer's mean shift is negative from the blank and positive from the stack with no layer, so the calculation doesn't show which way it moves a threshold.", "threshold_shift_of_all_cells_V": {"mean": -0.007, "standard_error": 0.067, "cells": 128, "mean_from_the_stack_with_no_layer": 0.206}, "r2SCAN": {"vacuum_step_hafnia_less_silica_eV": -1.773, "slab_gap_eV": 4.34, "highest_filled_state_shares": {"O": 0.94, "Si": 0.01, "Hf": 0.05, "Sc": 0.0}, "lowest_empty_state_shares": {"O": 0.31, "Si": 0.0, "Hf": 0.32, "Sc": 0.36}, "threshold_shift_V": 0.402, "largest_force_left_eV_per_angstrom": 0.08, "dopants": {"Sc": {"effective_coordination_number": 4.8, "oxygen_bond_angstrom": 2.094, "share_of_its_oxygens_on_Si": 0.05, "share_of_its_oxygens_on_Hf": 1.0}}, "Si_O_Si_bridges": 43, "oxygens_on_one_Si": 10, "O_O_bonds": 0}, "structure_from_the_learned_potentials": {"cell_angstrom": [10.5, 10.5, 27.0], "elements": "O O O O O O O O O Si O O Si Si O Si Si Si O O O O O O O Si O O O O O Si O O O O O O O O O O Si Si Si O Si O O O Si O O O Si Si O O Si Si Si O Si O Si Si O O Si O Si Si O Hf O O O O O O O Hf Hf O O O Hf Hf O Hf O O O Hf Hf O Hf O O O Hf O O O O O O Hf O O O O Hf O O Hf O Hf Hf O O O O Hf O Hf O O O O O Hf O Hf Hf O Hf Hf O Hf O Hf O O O O O Sc Sc Sc O Sc O O", "tags": "1001000100101011101011011101100011011110001100100000001011101111101100002221211212211121211222111111121212112122211111221221121112222212212221221111111111", "positions_angstrom": [[2.204, 2.374, 10.295], [7.977, 2.748, 6.694], [0.426, 9.484, 7.277], [1.794, 8.194, 10.575], [2.584, 2.646, 5.567], [4.185, 0.449, 6.028], [9.515, 9.741, 5.09], [1.8, 5.711, 9.796], [2.039, 4.202, 7.593], [7.746, 1.691, 7.89], [0.115, 9.603, 11.974], [6.371, 1.012, 7.433], [2.476, 1.079, 9.324], [0.568, 9.525, 5.65], [5.923, 4.098, 12.855], [5.285, 5.026, 9.507], [1.741, 6.67, 11.084], [9.56, 9.828, 8.065], [6.427, 10.202, 10.009], [1.297, 8.131, 5.153], [8.68, 6.214, 9.865], [3.965, 0.479, 9.562], [8.597, 4.931, 5.453], [8.56, 7.965, 11.809], [7.574, 2.045, 9.467], [2.341, 2.754, 11.883], [0.085, 3.268, 6.065], [8.514, 5.183, 12.222], [5.528, 6.176, 10.632], [8.351, 9.051, 7.309], [9.152, 0.88, 7.894], [5.559, 10.349, 6.686], [3.876, 2.482, 12.293], [0.246, 6.481, 11.707], [2.138, 6.81, 7.329], [1.38, 0.051, 9.889], [9.49, 9.239, 9.581], [6.246, 1.773, 11.664], [1.272, 5.998, 14.412], [9.245, 4.48, 8.037], [2.243, 1.184, 7.719], [7.773, 6.522, 7.404], [9.133, 6.391, 11.406], [4.737, 7.286, 11.51], [9.147, 3.828, 6.528], [1.614, 5.299, 5.27], [5.293, 3.068, 11.805], [8.038, 7.598, 5.067], [1.598, 0.23, 5.317], [6.657, 4.666, 8.664], [1.607, 3.85, 6.075], [4.051, 5.562, 8.587], [10.165, 6.702, 6.433], [6.602, 9.758, 5.546], [7.168, 0.985, 10.641], [1.216, 6.734, 5.994], [1.615, 2.039, 13.231], [5.558, 7.597, 12.865], [4.987, 9.719, 9.485], [2.69, 1.112, 6.15], [7.98, 0.778, 14.545], [3.177, 6.748, 12.043], [9.227, 9.398, 11.177], [4.529, 8.514, 10.461], [1.563, 9.652, 11.227], [8.066, 5.465, 8.584], [4.948, 3.684, 10.332], [8.421, 0.283, 11.394], [8.619, 6.443, 6.031], [5.19, 9.317, 7.918], [2.451, 5.576, 8.341], [8.099, 9.102, 5.697], [5.368, 3.989, 20.115], [3.899, 7.49, 21.503], [2.603, 2.242, 21.878], [7.85, 6.123, 14.564], [5.045, 9.239, 21.928], [8.899, 5.825, 17.166], [6.665, 2.325, 18.228], [7.898, 3.991, 19.925], [6.892, 3.815, 15.918], [6.485, 5.739, 20.406], [1.234, 2.242, 20.403], [6.578, 8.017, 15.942], [1.616, 5.677, 18.265], [4.193, 9.438, 14.834], [1.236, 9.241, 20.4], [7.676, 4.233, 13.831], [10.297, 2.239, 21.929], [2.736, 0.277, 17.854], [9.238, 8.208, 14.793], [2.604, 9.244, 21.875], [2.602, 5.745, 21.876], [3.899, 0.489, 21.505], [7.82, 4.136, 17.677], [6.59, 5.71, 18.306], [2.381, 3.919, 17.7], [3.286, 6.883, 16.114], [1.452, 9.304, 18.331], [1.422, 3.431, 15.971], [5.33, 9.522, 16.464], [2.649, 7.491, 19.918], [4.255, 1.71, 14.818], [5.044, 5.738, 21.928], [9.586, 0.701, 14.924], [7.853, 5.742, 21.882], [9.134, 2.522, 17.526], [2.894, 0.377, 14.118], [0.118, 3.992, 20.116], [6.854, 9.378, 18.169], [0.12, 7.492, 20.115], [10.297, 9.241, 21.928], [9.15, 7.491, 21.508], [1.742, 0.496, 16.026], [1.569, 2.106, 18.227], [5.376, 2.417, 16.253], [2.716, 10.197, 12.213], [7.248, 7.96, 14.008], [3.898, 3.988, 21.506], [7.899, 0.491, 19.924], [4.594, 0.819, 17.299], [7.855, 2.243, 21.883], [7.9, 7.49, 19.924], [1.055, 4.078, 14.056], [4.178, 3.709, 17.13], [6.486, 2.241, 20.408], [3.854, 8.969, 17.685], [7.406, 9.954, 13.839], [7.734, 2.205, 13.906], [2.648, 0.491, 19.919], [5.371, 0.491, 20.116], [9.151, 0.489, 21.507], [0.12, 0.491, 20.112], [1.234, 5.742, 20.402], [2.279, 7.51, 17.671], [5.045, 2.24, 21.933], [6.487, 9.24, 20.405], [8.01, 0.677, 17.866], [5.373, 7.49, 20.115], [9.149, 3.99, 21.51], [7.854, 9.243, 21.881], [0.095, 9.37, 15.63], [2.646, 3.991, 19.921], [10.296, 5.741, 21.93], [7.002, 0.715, 16.006], [1.81, 4.255, 12.162], [1.638, 9.074, 14.372], [7.552, 7.296, 17.735], [0.139, 1.83, 16.469], [2.795, 7.453, 14.36], [9.693, 4.21, 14.576], [9.817, 6.297, 15.389], [9.719, 10.41, 17.276], [0.564, 7.644, 16.558]]}, "structure_after_r2SCAN": {"cell_angstrom": [10.5, 10.5, 27.0], "elements": "O O O O O O O O O Si O O Si Si O Si Si Si O O O O O O O Si O O O O O Si O O O O O O O O O O Si Si Si O Si O O O Si O O O Si Si O O Si Si Si O Si O Si Si O O Si O Si Si O Hf O O O O O O O Hf Hf O O O Hf Hf O Hf O O O Hf Hf O Hf O O O Hf O O O O O O Hf O O O O Hf O O Hf O Hf Hf O O O O Hf O Hf O O O O O Hf O Hf Hf O Hf Hf O Hf O Hf O O O O O Sc Sc Sc O Sc O O", "tags": "1001000100101011101011011101100011011110001100100000001011101111101100002221211212211121211222111111121212112122211111221221121112222212212221221111111111", "positions_angstrom": [[2.124, 2.396, 10.231], [7.977, 2.748, 6.694], [0.426, 9.484, 7.277], [1.682, 8.178, 10.549], [2.584, 2.646, 5.567], [4.185, 0.449, 6.028], [9.515, 9.741, 5.09], [1.74, 5.712, 9.761], [2.039, 4.202, 7.593], [7.746, 1.691, 7.89], [0.051, 9.621, 11.958], [6.371, 1.012, 7.433], [2.435, 1.077, 9.314], [0.568, 9.525, 5.65], [5.757, 4.132, 12.82], [5.28, 5.022, 9.496], [1.658, 6.65, 11.056], [9.56, 9.828, 8.065], [6.373, 10.195, 10.041], [1.297, 8.131, 5.153], [8.676, 6.28, 9.815], [3.921, 0.478, 9.57], [8.597, 4.931, 5.453], [8.478, 8.009, 11.77], [7.545, 2.047, 9.462], [2.256, 2.807, 11.804], [0.085, 3.268, 6.065], [8.364, 5.241, 12.134], [5.501, 6.166, 10.634], [8.351, 9.051, 7.309], [9.152, 0.88, 7.894], [5.559, 10.349, 6.686], [3.776, 2.451, 12.214], [0.158, 6.468, 11.686], [2.138, 6.81, 7.329], [1.321, 0.054, 9.854], [9.459, 9.242, 9.576], [6.178, 1.791, 11.641], [1.169, 6.123, 14.306], [9.245, 4.48, 8.037], [2.243, 1.184, 7.719], [7.773, 6.522, 7.404], [9.05, 6.443, 11.367], [4.655, 7.28, 11.451], [9.147, 3.828, 6.528], [1.614, 5.299, 5.27], [5.198, 3.063, 11.766], [8.038, 7.598, 5.067], [1.598, 0.23, 5.317], [6.657, 4.666, 8.664], [1.607, 3.85, 6.075], [4.051, 5.562, 8.587], [10.165, 6.702, 6.433], [6.602, 9.758, 5.546], [7.111, 0.999, 10.631], [1.216, 6.734, 5.994], [1.488, 2.12, 13.126], [5.417, 7.636, 12.826], [4.944, 9.723, 9.473], [2.69, 1.112, 6.15], [7.831, 0.869, 14.411], [3.107, 6.753, 11.98], [9.167, 9.433, 11.155], [4.447, 8.489, 10.391], [1.483, 9.645, 11.183], [8.066, 5.465, 8.584], [4.9, 3.674, 10.286], [8.383, 0.326, 11.377], [8.619, 6.443, 6.031], [5.19, 9.317, 7.918], [2.451, 5.576, 8.341], [8.099, 9.102, 5.697], [5.185, 4.134, 19.949], [3.715, 7.634, 21.336], [2.42, 2.387, 21.711], [7.722, 6.226, 14.471], [4.862, 9.384, 21.762], [8.741, 5.941, 17.036], [6.491, 2.466, 18.07], [7.715, 4.135, 19.759], [6.743, 3.942, 15.785], [6.302, 5.884, 20.24], [1.051, 2.387, 20.236], [6.425, 8.146, 15.828], [1.436, 5.808, 18.112], [4.069, 9.524, 14.705], [1.052, 9.386, 20.234], [7.53, 4.327, 13.752], [10.113, 2.384, 21.763], [2.564, 0.426, 17.696], [9.109, 8.321, 14.667], [2.421, 9.389, 21.709], [2.419, 5.89, 21.71], [3.715, 0.634, 21.339], [7.661, 4.281, 17.537], [6.419, 5.853, 18.144], [2.218, 4.06, 17.549], [3.144, 6.992, 16.005], [1.271, 9.454, 18.156], [1.295, 3.562, 15.817], [5.171, 9.661, 16.349], [2.465, 7.636, 19.752], [4.122, 1.802, 14.73], [4.86, 5.883, 21.762], [9.437, 0.769, 14.775], [7.67, 5.887, 21.716], [8.969, 2.659, 17.359], [2.759, 0.481, 14.012], [-0.065, 4.136, 19.95], [6.676, 9.521, 18.027], [-0.064, 7.636, 19.949], [10.114, 9.386, 21.762], [8.966, 7.635, 21.342], [1.577, 0.642, 15.874], [1.39, 2.252, 18.065], [5.22, 2.556, 16.145], [2.645, 10.191, 12.152], [7.12, 8.052, 13.918], [3.714, 4.133, 21.34], [7.715, 0.636, 19.757], [4.436, 0.952, 17.182], [7.672, 2.388, 21.717], [7.717, 7.634, 19.758], [0.941, 4.225, 13.924], [4.013, 3.852, 16.988], [6.303, 2.386, 20.242], [3.667, 9.116, 17.532], [7.234, 10.05, 13.719], [7.641, 2.312, 13.793], [2.465, 0.636, 19.753], [5.187, 0.636, 19.95], [8.968, 0.634, 21.34], [-0.064, 0.636, 19.946], [1.05, 5.887, 20.236], [2.104, 7.64, 17.526], [4.862, 2.385, 21.766], [6.303, 9.385, 20.239], [7.856, 0.823, 17.711], [5.189, 7.635, 19.949], [8.965, 4.135, 21.343], [7.671, 9.388, 21.715], [-0.044, 9.481, 15.524], [2.463, 4.136, 19.755], [10.112, 5.886, 21.764], [6.857, 0.836, 15.866], [1.799, 4.337, 12.063], [1.531, 9.161, 14.322], [7.398, 7.432, 17.575], [-0.03, 1.98, 16.277], [2.75, 7.588, 14.24], [9.578, 4.323, 14.452], [9.7, 6.416, 15.26], [9.556, 10.558, 17.136], [0.373, 7.745, 16.457]]}, "run_times": ["melt and quench of 2 cells with the learned potential PET-MAD, 64 runs (154 atoms): 1,883 to 4,346 s each on 4 vCPUs (AMD EPYC, Intel Xeon).", "r²SCAN relaxation, 128 runs (154 atoms): 101 to 874 s each on 16 vCPUs (AMD EPYC, Intel Xeon).", "HSE06 single point, 4 runs (154 atoms): 328 to 434 s each on 16 vCPUs (AMD EPYC)."]}